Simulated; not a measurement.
{"formula": "La3Rh2PtIn3", "space_group": "P-62m", "property": "orbital make-up of the electronic states", "method": {"name": "r²SCAN, with Löwdin's projections of the states", "program": "our DFT code", "known_error": "In our tests on 61 crystals, our DFT code and VASP agreed within 0.05 eV on a centre and 1 point on a share nine times in ten, but another choice of orbitals often changes a share by 10 to 60% of itself, and typically moves a centre by 0.1 eV, or by 0.3 for an early metal's d and 0.7 for a metal's p."}, "notes": ["Our DFT code projects the states on free atoms' orbitals, made orthogonal by Löwdin's method, and our own script averages over energy, so counts and shares are approximate.", "A shell's centre is the mean energy of the middle 80% of its filled states, over all its element's atoms, and its marks are the means around their 10% and 90% points. Its count includes its share of the bonds, so a formally empty shell has one too.", "Energies are from the Fermi level, and states are counted down to −12 eV, or −17 for La 5d, In 5s and In 5p. A shell may have gaps between its marks, so its centre is a mean and needn't be a level. Weight in a distant band can pull a mark far out, and the centre too.", "Densities of states are of both spins, and are converged to about 5%, except beside narrow peaks and in dips. Those at the Fermi level are averaged over about 0.1 eV, so beside a steep edge they take in its tail.", "The rest of the states lies in shells that aren't named, such as most elements' outer s, or in no orbital, as between the atoms. Most metals' empty p shells aren't projected on, so their neighbours' counts and shares take in part of that weight.", "The d shell of La is wide enough to take in part of the neighbours' states, so its weight in the filled states and at the Fermi level can be too high.", "The f shell of La is empty in the free atom, so its count is mixed in from other states, and its weight in the filled states and at the Fermi level depends much on the projection.", "These states are calculated without spin–orbit coupling, which would split In 5p and Pt 5d."], "structure": {"cell": {"a": 7.647, "c": 4.173}, "sites": [["La", "3f", 0.4144, 0, 0], ["Rh", "2d", "1/3", "2/3", 0.5], ["Pt", "1a", 0, 0, 0], ["In", "3g", 0.7522, 0, 0.5]], "relaxed_in": "r²SCAN", "starting_structure": "a calculated one from the Open Quantum Materials Database"}, "values": {"filled_shells": {"La 5d": {"electrons_per_atom": 2.1, "centre_eV": -2.29, "lower_mark_eV": -5.3, "upper_mark_eV": -0.3}, "La 4f": {"electrons_per_atom": 0.2, "centre_eV": -1.6, "lower_mark_eV": -3.4, "upper_mark_eV": -0.2}, "Rh 4d": {"electrons_per_atom": 8.4, "centre_eV": -2.09, "lower_mark_eV": -2.9, "upper_mark_eV": -1.2}, "Pt 5d": {"electrons_per_atom": 8.9, "centre_eV": -3.33, "lower_mark_eV": -4.6, "upper_mark_eV": -2.2}, "In 5s": {"electrons_per_atom": 1.1, "centre_eV": -5.66, "lower_mark_eV": -7.7, "upper_mark_eV": -1.8}, "In 5p": {"electrons_per_atom": 2.0, "centre_eV": -2.44, "lower_mark_eV": -5.7, "upper_mark_eV": -0.3}}, "states_at_the_fermi_level_per_eV_per_atom": 0.55, "mean_states_per_eV_per_atom_in_ranges_from_the_fermi_level": {"−1.5 to 0 eV": 0.61, "−0.3 to 0 eV": 0.72, "0 to 0.3 eV": 0.7, "0 to 1.5 eV": 0.52}, "shares_at_the_fermi_level_percent": {"La 5d": 38, "In 5p": 30, "Rh 4d": 13, "La 4f": 5, "Pt 5d": 4, "In 5s": 2, "the rest": 9}, "states_at_the_fermi_level_per_eV_per_atom_of_its_element": {"La 5d": 0.63, "La 4f": 0.08, "Rh 4d": 0.33, "Pt 5d": 0.19, "In 5s": 0.032, "In 5p": 0.5}}, "ground_state": {"method": "r²SCAN", "program": "our DFT code", "energy_above_hull_meV_per_atom": 26, "magnetic_order": "none"}, "notes_on_the_results": {"notes": ["Within 1.5 eV of the Fermi level the density of states, per eV and atom and averaged over about 0.1 eV, is highest (0.88) at −1.20 eV. Within 1.5 eV of the Fermi level it is lowest (0.29) at +1.10 eV."]}, "run_times": {"this_property": ["Our DFT code, r²SCAN single point with density of states (9 atoms, 324 k-points, 1,600-point k-mesh for the density of states): 26 s on 16 vCPUs (AMD EPYC)."]}}